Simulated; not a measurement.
{"material": "amorphous SiO₂/largely crystalline HfO₂ with an oxide layer of 75% V and 25% Tc", "family": "dipole layers between amorphous silica and largely crystalline hafnia", "design": {"dopant": "Tc", "codopant": "V", "share": 75}, "added_cations_1e14_per_cm2": {"Tc": 1.81, "V": 5.44}, "method": "Learned potentials made this structure. NEP89 quenched the two films, and PET-MAD relaxed them, and then, with every mass set to 25 u, melted the middle of the stack at 5000 K, held it at 3200 K for 4.5 ps, cooled it to 1400 K in 9 ps and then to 100 K, and relaxed it. r²SCAN at 500 eV (PAW, Γ point, dipole correction) then relaxed it for up to 12 steps, towards 0.12 eV/Å. Atoms tagged 0 stayed where the potentials put them, and those tagged 2 moved as one body. The undoped stacks' and crystalline oxides' values were calculated beforehand in the DFT code, with the same PAW files. A threshold shift is the vacuum step of a blank, which is the same stack with a layer of HfO₂, less this stack's. In trials with Tc alone, no chain of bonds joined the silica to the hafnia in 8 of 11 cells. The shift of such a cell is that of two separate faces with the oxide between them, and not of a bonded gate stack.", "check_against_measurements": "This method missed its check: for six elements, differences between mean shifts were 0.32 V off, where 0.25 was allowed and predicting no change gives 0.44. That supports a large change's direction, and not its size. The other quantities are unchecked. No measured shift was compared for Tc. No measured shift was compared for V.", "limits": "There is no silicon channel, gate metal or fixed charge, and the layer was put at the interface by hand. The potentials have no explicit long-range electrostatics. PET-MAD's energies favour large dipoles more than r²SCAN's do, so it probably exaggerates differences between layers. The slab's free faces can set its gap. The melt's height is fixed by an assumed volume for each oxide, which the added thickness mostly repeats.", "note": "This is one small glass. Its step scatters from glass to glass by 0.6 to 1.2 V, depending on the layer, so only the mean of many is a prediction. A state's shares are as the DFT code divides it among the atoms, and another division would give other shares.", "zero_of_the_shifts": "The blank only adds HfO₂ to HfO₂, which should shift nothing, yet its vacuum step lies 0.26 ± 0.05 V from that of the stack with no layer, for an unknown cause. So the zero of these shifts is unsure by about that much, and those from the blank were mostly more negative than the measured ones. This layer's mean shift is negative from the blank and positive from the stack with no layer, so the calculation doesn't show which way it moves a threshold.", "left_out_of_the_mean_because": "the gap was under 0.2 eV", "r2SCAN": {"vacuum_step_hafnia_less_silica_eV": -0.018, "slab_gap_eV": 0.084, "highest_filled_state_shares": {"O": 0.93, "Si": 0.0, "Hf": 0.05, "V": 0.0, "Tc": 0.01}, "lowest_empty_state_shares": {"O": 0.48, "Si": 0.03, "Hf": 0.0, "V": 0.0, "Tc": 0.49}, "threshold_shift_V": -1.259, "largest_force_left_eV_per_angstrom": 1.271, "dopants": {"Tc": {"effective_coordination_number": 3.81, "oxygen_bond_angstrom": 1.71, "share_of_its_oxygens_on_Si": 0.25, "share_of_its_oxygens_on_Hf": 0.25}, "V": {"effective_coordination_number": 3.87, "oxygen_bond_angstrom": 1.718, "share_of_its_oxygens_on_Si": 0.29, "share_of_its_oxygens_on_Hf": 0.29}}, "Si_O_Si_bridges": 43, "oxygens_on_one_Si": 10, "O_O_bonds": 0}, "structure_from_the_learned_potentials": {"cell_angstrom": [10.5, 10.5, 31.0], "elements": "O O O O O O Si O Si Si Si O O O O O Si Si Si O O O O O O Si Si Si O O O Si O O O O Si O O O O Si O O O O Si Si O O Si Si O O Si O O O O O Si Si Si Si O O O Si O O O Si O O Hf O O Hf Hf Hf O O O Hf O O O O Hf O O O Hf O O Hf O O O O Hf O Hf O O Hf O O O O O O Hf Hf Hf O Hf Hf O O O Hf Hf O Hf O O O Hf O Hf O O O O O O O O Hf Hf O O Hf O V O O O O O V O O O O O O O V O O O Tc O O O O Tc V V O O V", "tags": "010001100100101110101101100111011110100001101111011100001100000110101010222211121121122122122121222111221222211122111111122211121211212121222211111111111111111111111111111111", "positions_angstrom": [[2.609, 7.785, 8.434], [10.133, 3.706, 10.23], [5.663, 5.964, 8.651], [4.306, 8.141, 6.486], [8.296, 1.01, 6.322], [0.288, 0.36, 13.386], [0.706, 1.384, 12.227], [8.242, 5.737, 7.646], [5.286, 4.387, 8.585], [9.837, 3.91, 11.808], [10.488, 8.053, 6.6], [6.395, 3.799, 7.575], [3.733, 6.411, 10.836], [2.153, 3.563, 5.866], [4.879, 4.039, 10.138], [1.32, 9.837, 9.428], [2.76, 7.587, 11.423], [8.825, 5.439, 6.159], [1.274, 8.248, 9.208], [3.838, 4.085, 7.923], [4.138, 0.914, 10.092], [3.298, 9.094, 11.31], [0.274, 1.742, 6.156], [0.569, 3.012, 12.482], [7.153, 10.319, 13.185], [6.728, 1.001, 6.653], [0.624, 3.317, 6.4], [3.534, 0.216, 11.455], [7.763, 6.738, 10.012], [10.268, 0.888, 10.978], [6.477, 1.127, 8.28], [5.524, 0.383, 9.395], [0.121, 6.061, 18.123], [6.504, 0.2, 10.681], [1.483, 8.108, 17.006], [6.797, 8.0, 7.67], [1.032, 3.458, 9.457], [1.538, 8.068, 6.082], [9.853, 0.628, 8.35], [2.889, 5.972, 6.41], [6.051, 10.086, 6.229], [6.192, 0.71, 12.217], [1.49, 1.91, 9.397], [4.785, 4.361, 5.506], [3.458, 4.394, 12.423], [2.193, 4.367, 10.12], [3.592, 4.78, 10.815], [0.446, 0.679, 9.526], [9.567, 6.902, 5.862], [9.455, 5.511, 11.894], [6.151, 8.915, 16.998], [7.978, 6.238, 11.58], [9.976, 4.324, 5.83], [4.895, 9.647, 8.55], [7.15, 6.618, 8.463], [6.222, 2.207, 5.669], [4.655, 0.374, 12.593], [1.324, 7.525, 10.653], [7.487, 4.775, 5.397], [0.604, 3.731, 7.954], [3.409, 4.463, 6.389], [5.507, 8.925, 7.232], [6.265, 3.812, 5.955], [7.075, 3.651, 12.728], [2.248, 1.047, 11.905], [0.049, 7.833, 8.251], [8.589, 3.146, 12.467], [2.859, 7.511, 6.85], [7.803, 7.451, 12.663], [9.984, 9.557, 6.251], [6.864, 8.697, 15.497], [9.77, 0.587, 6.743], [8.863, 3.576, 23.589], [1.87, 8.827, 23.596], [7.113, 10.241, 24.075], [3.613, 1.181, 25.603], [0.154, 4.67, 21.968], [2.815, 9.753, 17.443], [1.886, 3.229, 21.519], [5.365, 2.328, 25.177], [7.014, 7.667, 21.008], [8.148, 2.135, 18.915], [3.618, 8.872, 25.555], [8.641, 8.74, 21.453], [5.417, 2.024, 19.738], [1.866, 6.105, 23.787], [7.116, 6.432, 25.599], [1.69, 7.037, 20.323], [7.115, 4.991, 24.073], [1.866, 3.577, 23.592], [10.026, 9.222, 15.467], [5.368, 3.574, 23.59], [3.614, 10.24, 24.078], [3.84, 7.498, 21.442], [8.865, 8.825, 23.593], [3.39, 5.87, 20.3], [0.116, 6.432, 25.601], [5.364, 0.854, 23.789], [7.115, 1.182, 25.599], [6.791, 4.075, 14.26], [0.113, 5.707, 20.17], [10.34, 2.098, 21.432], [8.864, 2.329, 25.174], [3.616, 3.623, 25.549], [5.17, 4.955, 16.795], [1.867, 7.576, 25.179], [1.865, 0.855, 23.788], [0.114, 1.183, 25.601], [3.617, 6.43, 25.599], [1.914, 1.708, 20.242], [4.536, 9.07, 16.832], [3.57, 4.764, 21.979], [0.115, 10.242, 24.077], [3.615, 4.991, 24.073], [5.467, 8.704, 21.513], [9.71, 7.206, 20.973], [5.529, 3.427, 21.329], [3.767, 0.89, 20.145], [7.123, 4.649, 21.994], [8.82, 10.21, 20.049], [3.536, 10.05, 21.907], [5.366, 7.577, 25.175], [1.865, 2.328, 25.177], [0.114, 8.873, 25.552], [0.236, 0.584, 20.142], [9.945, 1.5, 15.65], [3.793, 2.341, 21.658], [8.865, 0.852, 23.786], [2.039, 8.687, 21.409], [5.363, 8.826, 23.59], [6.945, 0.595, 19.635], [7.023, 10.055, 21.99], [5.366, 6.103, 23.784], [7.211, 2.148, 21.375], [7.113, 8.874, 25.549], [9.163, 4.298, 19.776], [7.115, 3.625, 25.551], [1.952, 9.706, 19.643], [0.112, 3.624, 25.548], [0.115, 4.992, 24.074], [8.866, 7.577, 25.178], [8.866, 6.104, 23.787], [0.256, 9.766, 21.83], [8.732, 3.381, 21.533], [1.873, 0.008, 15.816], [5.94, 3.635, 15.767], [2.458, 7.107, 12.98], [4.625, 6.009, 14.46], [4.024, 6.634, 18.485], [7.093, 2.959, 16.808], [5.197, 4.916, 19.828], [0.315, 0.077, 15.109], [9.21, 8.343, 17.824], [5.372, 8.317, 13.321], [6.247, 2.33, 12.317], [3.476, 0.86, 18.178], [9.778, 6.657, 15.635], [1.656, 2.901, 16.591], [9.642, 3.801, 17.208], [6.858, 8.626, 13.72], [1.884, 4.499, 19.955], [6.823, 10.104, 17.854], [6.344, 7.403, 17.707], [10.355, 7.405, 17.028], [0.262, 1.172, 18.214], [6.888, 5.023, 11.848], [4.838, 2.569, 15.401], [5.253, 9.904, 19.949], [3.157, 5.604, 13.798], [0.221, 2.374, 16.978], [5.545, 5.911, 18.17], [2.083, 5.066, 14.938], [7.258, 5.05, 18.319], [8.217, 3.657, 18.173]]}, "structure_after_r2SCAN": {"cell_angstrom": [10.5, 10.5, 31.0], "elements": "O O O O O O Si O Si Si Si O O O O O Si Si Si O O O O O O Si Si Si O O O Si O O O O Si O O O O Si O O O O Si Si O O Si Si O O Si O O O O O Si Si Si Si O O O Si O O O Si O O Hf O O Hf Hf Hf O O O Hf O O O O Hf O O O Hf O O Hf O O O O Hf O Hf O O Hf O O O O O O Hf Hf Hf O Hf Hf O O O Hf Hf O Hf O O O Hf O Hf O O O O O O O O Hf Hf O O Hf O V O O O O O V O O O O O O O V O O O Tc O O O O Tc V V O O V", "tags": "010001100100101110101101100111011110100001101111011100001100000110101010222211121121122122122121222111221222211122111111122211121211212121222211111111111111111111111111111111", "positions_angstrom": [[2.609, 7.785, 8.434], [10.125, 3.524, 10.253], [5.663, 5.964, 8.651], [4.306, 8.141, 6.486], [8.296, 1.01, 6.322], [0.558, 0.308, 13.426], [0.847, 1.331, 12.257], [8.242, 5.737, 7.646], [5.286, 4.387, 8.585], [9.917, 3.812, 11.848], [10.488, 8.053, 6.6], [6.395, 3.799, 7.575], [3.703, 6.403, 10.799], [2.153, 3.563, 5.866], [4.864, 4.037, 10.138], [1.344, 9.834, 9.382], [2.774, 7.603, 11.402], [8.825, 5.439, 6.159], [1.275, 8.248, 9.203], [3.838, 4.085, 7.923], [4.273, 0.931, 10.124], [3.311, 9.1, 11.297], [0.274, 1.742, 6.156], [0.685, 2.962, 12.482], [7.202, 10.006, 13.171], [6.728, 1.001, 6.653], [0.624, 3.317, 6.4], [3.644, 0.21, 11.46], [7.798, 6.693, 9.986], [10.381, 0.835, 11.015], [6.477, 1.127, 8.28], [5.599, 0.323, 9.402], [-0.384, 5.426, 18.158], [6.577, -0.079, 10.628], [1.369, 7.144, 16.882], [6.797, 8.0, 7.67], [1.025, 3.405, 9.453], [1.538, 8.068, 6.082], [9.853, 0.628, 8.35], [2.889, 5.972, 6.41], [6.051, 10.086, 6.229], [6.34, 0.454, 12.175], [1.532, 1.878, 9.338], [4.785, 4.361, 5.506], [3.52, 4.44, 12.438], [2.154, 4.352, 10.15], [3.574, 4.776, 10.786], [0.469, 0.668, 9.521], [9.567, 6.902, 5.862], [9.573, 5.423, 11.794], [6.018, 8.099, 16.897], [8.069, 6.06, 11.49], [9.976, 4.324, 5.83], [4.895, 9.647, 8.55], [7.15, 6.618, 8.463], [6.222, 2.207, 5.669], [4.787, 0.255, 12.581], [1.326, 7.544, 10.661], [7.487, 4.775, 5.397], [0.604, 3.731, 7.954], [3.409, 4.463, 6.389], [5.507, 8.925, 7.232], [6.265, 3.812, 5.955], [7.14, 3.463, 12.625], [2.396, 1.106, 11.862], [0.049, 7.833, 8.251], [8.719, 3.135, 12.659], [2.859, 7.511, 6.85], [7.843, 7.187, 12.634], [9.984, 9.557, 6.251], [6.694, 8.091, 15.352], [9.77, 0.587, 6.743], [8.791, 2.654, 23.536], [1.798, 7.905, 23.543], [7.041, 9.319, 24.021], [3.541, 0.259, 25.55], [0.077, 3.787, 21.892], [2.674, 8.884, 17.449], [1.826, 2.36, 21.464], [5.293, 1.406, 25.124], [6.975, 6.802, 20.915], [7.869, 1.329, 18.58], [3.546, 7.95, 25.501], [8.585, 7.88, 21.399], [5.323, 1.129, 19.676], [1.794, 5.183, 23.733], [7.044, 5.51, 25.545], [1.638, 6.157, 20.17], [7.043, 4.069, 24.02], [1.794, 2.655, 23.539], [10.102, 8.377, 14.554], [5.296, 2.652, 23.537], [3.542, 9.318, 24.024], [3.778, 6.595, 21.347], [8.793, 7.903, 23.539], [3.338, 4.971, 20.208], [0.044, 5.51, 25.548], [5.292, -0.068, 23.736], [7.043, 0.26, 25.546], [6.467, 3.845, 14.021], [0.049, 4.868, 20.121], [10.262, 1.212, 21.388], [8.792, 1.407, 25.121], [3.544, 2.701, 25.495], [5.118, 4.143, 16.676], [1.795, 6.654, 25.125], [1.793, -0.067, 23.735], [0.042, 0.261, 25.548], [3.545, 5.508, 25.546], [1.849, 0.819, 20.224], [4.396, 8.201, 16.776], [3.483, 3.873, 21.899], [0.043, 9.32, 24.024], [3.543, 4.069, 24.019], [5.412, 7.809, 21.458], [9.733, 6.338, 21.073], [5.462, 2.539, 21.24], [3.691, -0.004, 20.121], [7.049, 3.734, 21.922], [8.755, 9.354, 19.963], [3.454, 9.127, 21.841], [5.294, 6.655, 25.121], [1.793, 1.406, 25.123], [0.042, 7.951, 25.499], [0.183, -0.299, 20.126], [9.669, 0.328, 15.754], [3.738, 1.454, 21.606], [8.793, -0.07, 23.733], [1.964, 7.764, 21.357], [5.291, 7.904, 23.536], [6.863, -0.269, 19.561], [6.962, 9.159, 21.931], [5.294, 5.181, 23.731], [7.206, 1.266, 21.18], [7.041, 7.952, 25.496], [9.132, 3.366, 19.691], [7.043, 2.703, 25.497], [1.879, 8.799, 19.579], [0.04, 2.702, 25.494], [0.043, 4.07, 24.021], [8.794, 6.655, 25.124], [8.794, 5.182, 23.733], [0.191, 8.877, 21.776], [8.686, 2.516, 21.501], [1.72, -0.958, 15.811], [5.988, 2.996, 15.549], [2.488, 7.062, 12.976], [4.429, 5.915, 14.716], [4.03, 5.821, 18.438], [7.355, 2.489, 16.352], [5.113, 4.01, 19.728], [0.297, -0.688, 14.879], [9.13, 7.804, 17.148], [5.374, 7.999, 13.043], [6.556, 2.053, 12.105], [3.381, -0.026, 18.135], [9.845, 5.714, 15.423], [1.479, 1.773, 16.253], [9.748, 2.926, 17.187], [6.821, 8.296, 13.615], [1.791, 3.631, 19.878], [6.702, 9.252, 17.776], [6.304, 6.555, 17.487], [10.218, 6.557, 16.834], [0.226, 0.302, 18.212], [7.043, 4.786, 11.656], [5.059, 1.782, 15.202], [5.199, 9.022, 19.901], [3.096, 5.57, 13.811], [0.08, 1.378, 16.877], [5.522, 5.069, 18.066], [1.954, 4.904, 14.797], [7.19, 4.212, 18.276], [8.241, 2.882, 18.099]]}, "run_times": ["melt and quench of 2 cells with the learned potential PET-MAD, 64 runs (174 atoms): 2,580 to 5,944 s each on 4 vCPUs (AMD EPYC, Intel Xeon).", "r²SCAN relaxation, 127 runs (174 atoms): 127 to 1,290 s each on 16 vCPUs (AMD EPYC, Intel Xeon).", "HSE06 single point, 4 runs (174 atoms): 1,443 to 2,003 s each on 16 vCPUs (Intel Xeon)."]}